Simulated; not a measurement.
{"formula": "Ti2Nb3Cu2", "space_group": "C2/m", "property": "relaxed structure and formation energy", "method": {"name": "r²SCAN", "program": "dft", "known_error": "On alloys and other crystals with few anions or none in our tests, it missed measured formation enthalpies by 0.05 eV per atom and volumes by 1.5% on average. Its competing phases and elements may have used any of our builds. Put on one zero, their energies agreed within 0.13 meV per atom in nine of ten, but about one magnetic run in fifty ended in another state."}, "notes": ["A learned potential took the relaxation's first steps, and DFT finished it. No distortion of lower symmetry was looked for, except any that an order of spins or orbitals brings, so the crystal may be unstable against one.", "The hull is built from a list of measured and predicted phases of these elements, in the same method. Most of those were relaxed by a learned potential and then loosely by DFT, which in a few left the potential's cell as it was.", "In our tests the cohesive energies of 22 transition metals missed by 0.4 eV per atom on average, and a compound carries its elements' errors in proportion.", "The states at the Fermi level are averaged over about 0.1 eV.", "A label such as Nb1 counts that element's sites, in the structure's order.", "The formation energy is relative to ω-Ti (lower in r²SCAN than its usual form), bcc Nb and fcc Cu.", "Our list of phases has no other structure of this formula, so none was compared.", "r²SCAN can give a metal moments that are too large, or that the real one lacks, and can choose the wrong order."], "caution": "Some of these results are doubtful; see the notes after them.", "structure": {"cell": {"a": 18.032, "b": 4.443, "c": 2.786, "beta": 90.7}, "sites": [["Ti", "4i", 0.1619, 0, 0.4388], ["Nb", "2a", 0, 0, 0], ["Nb", "4i", 0.4248, 0, 0.307], ["Cu", "4i", 0.2876, 0, 0.9702]], "relaxed_in": "r²SCAN", "before_relaxation": {"source": "a calculated one from the Alexandria database", "space_group": "C2/m", "cell": {"a": 17.996, "b": 4.482, "c": 2.821, "beta": 90.74}, "sites": [["Ti", "4i", 0.1603, 0, 0.4375], ["Nb", "2a", 0, 0, 0], ["Nb", "4i", 0.4253, 0, 0.3154], ["Cu", "4i", 0.2874, 0, 0.9671]]}}, "values": {"formation_energy_eV_per_atom": 0.004, "energy_above_hull_meV_per_atom": 86, "cohesive_energy_eV_per_atom": 5.2, "band_gap_eV": 0.0, "states_at_fermi_level_per_eV_per_atom": 0.92, "unenhanced_sommerfeld_coefficient_mJ_per_K2_per_mol_of_atoms": 2.17, "density_g_per_cm3": 7.46, "volume_Å3_per_atom": 15.94, "magnetic_order": "ferromagnetic", "kind_of_order_is_decided_in_this_method": false, "net_moment_μB_per_formula_unit": 1.77, "dimensions_of_bonding": 3, "is_polar": false, "nearest_neighbours_Å": {"Cu–Cu": 2.61, "Ti–Cu": 2.63, "Nb–Cu": 2.64, "Nb–Nb": 2.74}, "neighbours": {"Ti": "6 Cu at 2.63 to 2.90 Å, 2 Ti at 2.79 Å and 6 Nb (2 at 2.81 and 4 at 3.15 to 3.41 Å)", "Nb1": "10 Nb (4 at 2.74, 2 at 2.79 and 4 at 3.23 Å) and 4 Ti (2 at 3.15 and 2 at 3.33 Å)", "Nb2": "2 Cu at 2.64 and 3.11 Å, 8 Nb at 2.74 to 3.23 Å and 4 Ti (2 at 2.81 and 2 at 3.41 Å)", "Cu": "4 Cu (2 at 2.61 and 2 at 2.79 Å), 6 Ti at 2.63 to 2.90 Å and 2 Nb at 2.64 and 3.11 Å [anticuboctahedron]"}, "lowest_mixture_of_other_formulas": [{"formula": "TiCu", "space_group": "P4/nmm", "share_of_atoms": 0.571, "formation_energy_eV_per_atom": -0.143, "structure_is_from": "the Materials Project"}, {"formula": "Nb", "share_of_atoms": 0.429}], "energy_above_that_mixture_meV_per_atom": 86}, "notes_on_the_results": {"notes": ["Another state ties with parallel spins, which are shown by convention.", "The magnetic order is undecided, since the lowest states are too close to rank with confidence."]}, "run_times": {"relaxation_and_ground_state": ["The learned potential PET-MAD, first guess at the structure, which DFT may not use (7 atoms): 12 s on 4 vCPUs (AMD EPYC).", "r²SCAN single point, 4 runs (7 atoms): from 12 s (80 k-points, spin-polarised) to 39 s (378 k-points, spin-polarised, light settings) on 4 vCPUs (Intel Xeon), summing to 95 s.", "r²SCAN single point, 16 runs (spin-polarised): from 7 s (7 atoms, 432 k-points, light settings) to 2.4 min (28 atoms, 144 k-points, light settings) on 16 vCPUs, summing to 9.8 min.", "r²SCAN relaxation, 3 runs (spin-polarised): from 25 s (7 atoms, 336 k-points, 7 steps) to 2.5 min (28 atoms, 112 k-points, 7 steps) on 16 vCPUs, summing to 4.9 min.", "r²SCAN single point, 5 runs (14 atoms, spin-polarised, light settings): from 22 s (216 k-points) to 89 s (240 k-points) on 16 vCPUs, summing to 4.3 min.", "r²SCAN single point with band energies (7 atoms, 960 k-points, bands at 516 k-points, spin-polarised): 38 s on 16 vCPUs (Intel Xeon).", "Together these used 5.4 vCPU-hours."]}}